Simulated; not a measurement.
{"material": "Al0.67Sc0.33N with Mg on 4.17% of the cation sites and Ti on 4.17% of the cation sites, stress-free", "series": ["Wurtzites with 2 Mg on cation sites and 2 Ti on cation sites, in a cell of 48 formula units, stress-free: the host changes", "Al0.67Sc0.33N with n Mg on cation sites and n Ti on cation sites, in a cell of 48 formula units, stress-free: the number n changes", "Al0.67Sc0.33N with 2 X on cation sites and 2 Ti on cation sites, in a cell of 48 formula units, stress-free: the element X changes", "Al0.67Sc0.33N with 2 Mg on cation sites and 2 X on cation sites, in a cell of 48 formula units, stress-free: the element X changes"], "method": "Plane-wave PAW DFT in our DFT code, with static nuclei, in a neutral periodic cell of 48 formula units, Al28Sc16Ti2Mg2N48. Structures were searched with the learned potential PET-MAD, which also proposed the steps, and relaxed on r²SCAN+rVV10's forces at the k-point (¼, ¼, ¼). Values in r²SCAN, PBEsol and LDA are each relaxed again in that functional, on its own lattice, and HSE06's are single points on the r²SCAN+rVV10 structures. Energies, gaps and charges are taken on four k-points that include Γ, after a search for lower electronic states, which also tries spin in the main method, and in the others if the gap is narrow. A gap is between the last filled and the first empty level there, a defect's included. The smooth cutoff is centred at 570 eV, or 510 eV in HSE06. The cell's size and c/a are free, and it keeps its hexagonal or cubic shape. The cations are in one fixed quasi-random arrangement. Coordinations are Hoppe's effective ones, with their weighted bond lengths. The layered structure is the wurtzite's own cell, relaxed with each column's mean buckling held at zero, so it needn't be a minimum. Rock salt and zinc blende have a quasi-random arrangement of their own. Two cells' levels are lined up by the mean electrostatic potential at their N atoms. There is no vibrational, surface or interface energy.", "known_errors": ["The checks against measurements give mean differences, for r²SCAN+rVV10 unless another method is named. Our marks were set beforehand. A value's is in brackets, and changes between compositions or stresses have to be within 50% of their size, with 80% going the right way.", "The lattice constant a, against AlScN and GaScN films: 0.8% off on 13 values (mark 1%); the changes are 31% off; 9 of 9 go the right way. This met our marks.", "The ratio c/a, against AlScN, AlBN, GaScN and ZnMgO films: 0.9% off on 20 values (mark 1.5%); the changes are 33% off; 12 of 12 go the right way. This met our marks.", "The HSE06 gap, against AlScN, AlBN, AlYN and ZnMgO films: 12% off on 13 values (mark 10%); the changes are 39% off; 7 of 8 go the right way. This missed our marks.", "The dopant's share past which rock salt is lower than wurtzite, against where it first appears in films: 33% off on 4 values (mark 25%). This missed our marks. It's 49% against 35 to 40% in AlScN, 37% against 58% in ZnMgO, and 19% against 30% in AlCrN.", "Other dopants weren't checked, nor the effects of vacancies or strain.", "VASP's r²SCAN+rVV10 differs by 1% on 7 energies (of 339 meV per formula unit on average).", "In undoped crystals, on 33 energies (of 350 meV per formula unit on average), the differences from the RPA are 3% for r²SCAN+rVV10, 5% for r²SCAN, 9% for PBEsol, 6% for LDA and 4% for HSE06.", "A doped cell's stress-free phases are searched twice, the second time harder. So a lower form may remain.", "Another quasi-random arrangement of the dopants changed 36 energies between phases by 5% on average, and 27 meV per formula unit at most."], "energy_over_the_wurtzite_phase_meV_per_formula_unit": {"layered hexagonal (held flat)": {"r²SCAN+rVV10": 41.2, "r²SCAN": 51.8, "PBEsol": 10.9, "LDA": 0.0, "HSE06": 40.7, "methods_agree_on_the_sign": "too close to tell"}, "rock salt": {"r²SCAN+rVV10": 59.4, "r²SCAN": 105.3, "PBEsol": -7.7, "LDA": -33.3, "HSE06": 71.0, "methods_agree_on_the_sign": "no"}, "zinc blende": {"r²SCAN+rVV10": 115.3, "r²SCAN": 113.5, "PBEsol": 110.9, "LDA": 116.3, "HSE06": 118.0, "methods_agree_on_the_sign": "yes"}}, "lowest_of_these": {"r²SCAN+rVV10": "wurtzite", "r²SCAN": "wurtzite", "PBEsol": "rock salt", "LDA": "rock salt", "HSE06": "wurtzite"}, "changes": {"from": "AlN with Sc on 33.3% of the cation sites, stress-free", "the layered hexagonal (held flat) phase's energy over the wurtzite phase's, in meV per formula unit": {"r²SCAN+rVV10": -34.4, "r²SCAN": -34.5, "PBEsol": -29.8, "LDA": -31.0, "HSE06": -33.4, "methods_agree_on_the_sign": "yes"}, "the rock salt phase's energy over the wurtzite phase's, in meV per formula unit": {"r²SCAN+rVV10": -42.5, "r²SCAN": -42.1, "PBEsol": -34.1, "LDA": -36.6, "HSE06": -38.0, "methods_agree_on_the_sign": "yes"}, "the zinc blende phase's energy over the wurtzite phase's, in meV per formula unit": {"r²SCAN+rVV10": 11.7, "r²SCAN": 11.4, "PBEsol": 12.0, "LDA": 13.1, "HSE06": 11.1, "methods_agree_on_the_sign": "yes"}, "the wurtzite phase's gap, in eV": {"r²SCAN+rVV10": -0.78, "r²SCAN": -0.82, "PBEsol": -0.62, "LDA": -0.6, "HSE06": -0.78, "methods_agree_on_the_sign": "yes"}, "the wurtzite phase's last filled and first empty levels, in eV": {"HSE06": [0.17, -0.61]}}, "phases": {"wurtzite": {"search": "PET-MAD relaxed 51 starts, of which 51 kept this phase, and r²SCAN+rVV10 refined 2.", "r²SCAN+rVV10": {"a_A": 3.286, "c_A": 4.985, "c_over_a": 1.517, "mean_u": 0.3976, "least_and_most_buckling_of_a_column_A": [0.33, 0.62], "volume_per_cation_site_A3": 23.31, "by_element": {"Al": {"coordination": 4.0, "bond_A": 1.908, "bader_charge_e": 2.49}, "Sc": {"coordination": 4.0, "bond_A": 2.075, "bader_charge_e": 1.88}, "Ti": {"coordination": 3.9, "bond_A": 1.936, "bader_charge_e": 2.03}, "Mg": {"coordination": 4.0, "bond_A": 2.059, "bader_charge_e": 1.69}, "N": {"coordination": 3.8, "bond_A": 1.954, "bader_charge_e": -2.24}}}, "r²SCAN": {"a_A": 3.287, "c_A": 5.008}, "PBEsol": {"a_A": 3.294, "c_A": 4.953}, "LDA": {"a_A": 3.273, "c_A": 4.889}, "gap_eV": {"r²SCAN+rVV10": 2.92, "r²SCAN": 2.93, "PBEsol": 2.57, "LDA": 2.54, "HSE06": 3.8}}, "layered hexagonal (held flat)": {"r²SCAN+rVV10": {"a_A": 3.449, "c_A": 4.288, "c_over_a": 1.243, "mean_u": 0.5, "least_and_most_buckling_of_a_column_A": [0.0, 0.0], "volume_per_cation_site_A3": 22.09, "by_element": {"Al": {"coordination": 4.6, "bond_A": 1.979, "bader_charge_e": 2.51}, "Sc": {"coordination": 4.9, "bond_A": 2.112, "bader_charge_e": 1.88}, "Ti": {"coordination": 4.8, "bond_A": 2.0, "bader_charge_e": 2.07}, "Mg": {"coordination": 4.7, "bond_A": 2.115, "bader_charge_e": 1.7}, "N": {"coordination": 4.6, "bond_A": 2.022, "bader_charge_e": -2.25}}}, "r²SCAN": {"a_A": 3.454, "c_A": 4.294}, "PBEsol": {"a_A": 3.453, "c_A": 4.276}, "LDA": {"a_A": 3.426, "c_A": 4.236}, "gap_eV": {"r²SCAN+rVV10": 1.4, "r²SCAN": 1.41, "PBEsol": 1.07, "LDA": 1.02, "HSE06": 2.24}, "last_filled_and_first_empty_levels'_shifts_from_the_wurtzite_phase_eV": {"HSE06": [1.16, -0.4]}}, "rock salt": {"search": "PET-MAD relaxed 51 starts, of which 51 kept this phase, and r²SCAN+rVV10 refined 2.", "r²SCAN+rVV10": {"a_A": 4.231, "volume_per_cation_site_A3": 18.94, "by_element": {"Al": {"coordination": 5.8, "bond_A": 2.073, "bader_charge_e": 2.52}, "Sc": {"coordination": 5.9, "bond_A": 2.165, "bader_charge_e": 1.89}, "Mg": {"coordination": 5.8, "bond_A": 2.167, "bader_charge_e": 1.71}, "Ti": {"coordination": 5.8, "bond_A": 2.073, "bader_charge_e": 2.1}, "N": {"coordination": 5.8, "bond_A": 2.103, "bader_charge_e": -2.26}}}, "r²SCAN": {"a_A": 4.237}, "PBEsol": {"a_A": 4.229}, "LDA": {"a_A": 4.193}, "gap_eV": {"r²SCAN+rVV10": 1.37, "r²SCAN": 1.39, "PBEsol": 0.95, "LDA": 0.89, "HSE06": 2.16}, "last_filled_and_first_empty_levels'_shifts_from_the_wurtzite_phase_eV": {"HSE06": [1.06, -0.57]}}, "zinc blende": {"search": "PET-MAD relaxed 51 starts, of which 51 kept this phase, and r²SCAN+rVV10 refined 2.", "r²SCAN+rVV10": {"a_A": 4.553, "volume_per_cation_site_A3": 23.6, "by_element": {"Al": {"coordination": 4.0, "bond_A": 1.912, "bader_charge_e": 2.48}, "Sc": {"coordination": 4.0, "bond_A": 2.073, "bader_charge_e": 1.86}, "Mg": {"coordination": 4.0, "bond_A": 2.068, "bader_charge_e": 1.69}, "Ti": {"coordination": 4.0, "bond_A": 1.93, "bader_charge_e": 2.02}, "N": {"coordination": 3.8, "bond_A": 1.957, "bader_charge_e": -2.22}}}, "r²SCAN": {"a_A": 4.56}, "PBEsol": {"a_A": 4.554}, "LDA": {"a_A": 4.516}, "gap_eV": {"r²SCAN+rVV10": 2.88, "r²SCAN": 2.9, "PBEsol": 2.47, "LDA": 2.48, "HSE06": 3.6}, "last_filled_and_first_empty_levels'_shifts_from_the_wurtzite_phase_eV": {"HSE06": [0.12, -0.08]}}}, "r²SCAN+rVV10_structure_of_the_wurtzite_phase": {"cell_A": [[9.858, 0.0, 0.0], [0.0, 11.383, 0.0], [0.0, 0.0, 9.97]], "fractional_positions": {"Al": "0.9990 0.0079 0.0031; 0.1655 0.2414 0.0025; 0.9970 0.1597 0.2512; 0.9932 0.0056 0.5033; 0.1534 0.2509 0.5004; 0.9942 0.1629 0.7553; 0.1581 0.9252 0.2563; 0.9921 0.4985 0.5078; 0.9954 0.6749 0.7448; 0.1605 0.9217 0.7511; 0.3334 0.1695 0.2628; 0.5080 0.4086 0.2609; 0.5107 0.2479 0.5003; 0.3406 0.4957 0.0101; 0.5022 0.7510 0.9996; 0.5096 0.9208 0.2590; 0.5135 0.7518 0.5054; 0.5035 0.9135 0.7467; 0.8349 0.2417 0.0001; 0.6688 0.1614 0.2577; 0.6734 0.9978 0.5046; 0.8325 0.2439 0.5042; 0.6724 0.1601 0.7498; 0.8346 0.9217 0.2578; 0.6743 0.5043 0.5039; 0.8304 0.7518 0.5077; 0.6715 0.6753 0.7555; 0.8381 0.9222 0.7476", "Sc": "0.1596 0.4085 0.2428; 0.9951 0.4969 0.9860; 0.1619 0.7559 0.9993; 0.1588 0.7545 0.4923; 0.3315 0.9990 0.0069; 0.5008 0.2519 0.0015; 0.3359 0.9983 0.4830; 0.3318 0.1624 0.7347; 0.5046 0.4157 0.7402; 0.3391 0.6738 0.2401; 0.3327 0.4960 0.4826; 0.3356 0.6708 0.7479; 0.6686 0.9982 0.9958; 0.8297 0.4088 0.2551; 0.8337 0.7590 0.9930; 0.6690 0.6696 0.2453", "Ti": "0.1645 0.4121 0.7513; 0.8313 0.4104 0.7413", "Mg": "0.9933 0.6703 0.2556; 0.6617 0.5005 0.9959", "N": "0.9968 0.0022 0.1951; 0.1651 0.2300 0.1939; 0.9942 0.1671 0.4436; 0.1448 0.4115 0.4532; 0.9998 0.0054 0.6929; 0.1458 0.2519 0.6923; 0.0007 0.1693 0.9452; 0.1803 0.4066 0.9483; 0.9930 0.4996 0.1886; 0.1651 0.7664 0.2100; 0.9834 0.6577 0.4669; 0.1478 0.9298 0.4435; 0.9995 0.5025 0.7089; 0.1559 0.7595 0.7068; 0.9987 0.6663 0.9320; 0.1537 0.9301 0.9409; 0.3370 0.0037 0.2278; 0.5019 0.2446 0.2158; 0.3302 0.1857 0.4583; 0.5194 0.4110 0.4578; 0.3333 0.9841 0.6957; 0.5170 0.2396 0.6912; 0.3242 0.1691 0.9427; 0.4884 0.4195 0.9414; 0.3457 0.4874 0.2087; 0.5039 0.7701 0.1876; 0.3485 0.6757 0.4561; 0.5210 0.9106 0.4478; 0.3190 0.4932 0.6923; 0.5154 0.7544 0.6939; 0.3411 0.6587 0.9655; 0.4958 0.9064 0.9350; 0.6687 0.0028 0.2067; 0.8327 0.2329 0.1914; 0.6714 0.1621 0.4492; 0.8325 0.4109 0.4716; 0.6693 0.9983 0.6981; 0.8336 0.2395 0.6938; 0.6768 0.1701 0.9375; 0.8276 0.3975 0.9287; 0.6577 0.4910 0.2032; 0.8328 0.7685 0.1977; 0.6714 0.6664 0.4570; 0.8357 0.9181 0.4520; 0.6815 0.5128 0.6972; 0.8329 0.7578 0.7017; 0.6578 0.6736 0.9434; 0.8481 0.9318 0.9342"}}, "run_times": ["one phase's search with PET-MAD, and its r²SCAN+rVV10 relaxations in our DFT code, 6 runs (96 atoms): 102 to 397 s each on 8 vCPUs (AMD EPYC, AMD EPYC 9755, Intel Xeon).", "one route's r²SCAN+rVV10 relaxations and elastic bands in our DFT code, with starts and steps from PET-MAD (96 atoms): 756 s on 8 vCPUs (AMD EPYC 9755).", "r²SCAN+rVV10 single points in our DFT code, with a search for lower electronic states and Bader charges (96 atoms): 853 s on 8 vCPUs (AMD EPYC 9755).", "the phases, bands and saddle relaxed again in r²SCAN, in our DFT code, with steps from PET-MAD (96 atoms): 872 s on 8 vCPUs (AMD EPYC 9755).", "r²SCAN single points in our DFT code, with a search for lower electronic states (96 atoms): 298 s on 8 vCPUs (AMD EPYC 9755).", "the phases, bands and saddle relaxed again in PBEsol, in our DFT code, with steps from PET-MAD (96 atoms): 670 s on 8 vCPUs (AMD EPYC 9755).", "PBEsol single points in our DFT code, with a search for lower electronic states (96 atoms): 76 s on 8 vCPUs (AMD EPYC 9755).", "the phases, bands and saddle relaxed again in LDA, in our DFT code, with steps from PET-MAD (96 atoms): 496 s on 8 vCPUs (AMD EPYC 9755).", "LDA single points in our DFT code, with a search for lower electronic states (96 atoms): 95 s on 8 vCPUs (AMD EPYC 9755).", "HSE06 single points in our DFT code, with a search for lower electronic states (96 atoms): 54 s on one H100."]}